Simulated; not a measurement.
{"material": "AlN with Y on 33.3% of the cation sites, as a (0001) film at -3% biaxial strain", "series": ["AlN with 16 X on cation sites, in a cell of 48 formula units, as a film at -3% strain: the element X changes", "AlN with n Y on cation sites, in a cell of 48 formula units, as a film at -3% strain: the number n changes", "AlN with 16 Y on cation sites, in a cell of 48 formula units, as a film: the strain changes"], "method": "Plane-wave PAW DFT in our DFT code, with static nuclei, in a neutral periodic cell of 48 formula units, Al32Y16N48. Structures were searched with the learned potential PET-MAD, which also proposed the steps, and relaxed on r²SCAN+rVV10's forces at the k-point (¼, ¼, ¼). Values in r²SCAN, PBEsol and LDA are each relaxed again in that functional, on its own lattice, and HSE06's are single points on the r²SCAN+rVV10 structures. Energies, gaps and charges are taken on four k-points that include Γ, after a search for lower electronic states, which also tries spin in the main method, and in the others if the gap is narrow. A gap is between the last filled and the first empty level there, a defect's included. The smooth cutoff is centred at 570 eV, or 510 eV in HSE06. The film is a bulk cell with no surfaces, whose plane is held at this strain from the same composition's stress-free wurtzite phase (positive is tensile). Its height is free. The cations are in one fixed quasi-random arrangement. Coordinations are Hoppe's effective ones, with their weighted bond lengths. The dopants' and vacancies' sites aren't searched again in the reversed state, so it can differ in energy. Uniform reversal is a climbing elastic band on which the columns of atoms along c are held in step. The atoms are otherwise free. A barrier is its top over the starting state. That top wasn't tested for a second unstable direction, so a lower way may lie beside it. The polarisation is half the charge that a reversal moves along c, by Berry phases. Those phases, and the images' and the reversed state's energies, are at (¼, ¼, ¼). The steepest slope is the field along c at which the band's own path would run downhill throughout. Nothing is relaxed in a field, so it only estimates the intrinsic coercive field. Real films switch by nuclei and moving walls, at lower fields. The free path holds no atoms, and its barrier depends on the cell's size. It was searched with PET-MAD, on which its way between the saddles rests. The other methods have only the saddle that is highest in the main one.", "known_errors": ["The checks against measurements give mean differences, for r²SCAN+rVV10 unless another method is named. Our marks were set beforehand. A value's is in brackets, and changes between compositions or stresses have to be within 50% of their size, with 80% going the right way.", "The polarisation, against the remanent one of AlScN, AlBN, AlYN, AlGdN, GaScN and ZnMgO films: 7% off on 15 values (mark 10%); the changes are 37% off; 6 of 6 go the right way. This met our marks.", "The steepest slope of a uniform reversal's energy against its polarisation, in stress-free cells, against alloy films' coercive fields: 4.0 times as large on 9 values (mark 50%). This missed our marks. In clamped AlScN it's 6 times. Films switch by nuclei and moving walls.", "That slope's relative changes, against those of coercive fields: the changes are 39% off; 12 of 14 go the right way. This met our marks.", "Barriers have no measured values. Other dopants weren't checked, nor the effects of vacancies.", "VASP's r²SCAN+rVV10 differs by 1% on 6 barriers (of 228 meV per formula unit on average).", "In undoped crystals, on 24 barriers (of 409 meV per formula unit on average), the differences from the RPA are 3% for r²SCAN+rVV10, 4% for r²SCAN, 8% for PBEsol, 4% for LDA and 2% for HSE06.", "The free path is searched twice, the second time harder, and the lower sound one is kept. ", "Our DFT code warns that the Berry phases' mesh is coarse, but 2×2×4 k-points changed 7 polarisations by 0.2% at most.", "Another quasi-random arrangement of the dopants changed 12 uniform barriers by 4% on average, and 19 meV per formula unit at most."], "doubts": ["Some of these results are doubtful; see the notes after them."], "starting_state": {"r²SCAN+rVV10": {"a_A": 3.245, "c_A": 5.334, "c_over_a": 1.644, "mean_u": 0.3786, "least_and_most_buckling_of_a_column_A": [0.37, 0.85], "volume_per_cation_site_A3": 24.33, "by_element": {"Al": {"coordination": 3.9, "bond_A": 1.902, "bader_charge_e": 2.48}, "Y": {"coordination": 4.0, "bond_A": 2.208, "bader_charge_e": 1.94}, "N": {"coordination": 3.4, "bond_A": 1.945, "bader_charge_e": -2.3}}, "mean_stress_in_the_plane_GPa": -7.9}, "gap_eV": {"r²SCAN+rVV10": 3.25, "HSE06": 3.98}}, "uniform_reversal": {"by the layered hexagonal structure": {"motion": "Each buckled layer flattens, and buckles the other way.", "barrier_meV_per_formula_unit": {"r²SCAN+rVV10": 476.0, "r²SCAN": 463.1, "PBEsol": 457.7, "LDA": 476.1, "HSE06": 463.8}, "polarisation_uC_per_cm2": {"r²SCAN+rVV10": 123.2, "r²SCAN": 122.9, "PBEsol": 122.4, "LDA": 124.4}, "steepest_slope_as_a_field_there_and_back_MV_per_cm": {"r²SCAN+rVV10": [46.9, 48.9], "r²SCAN": [46.6, 48.8], "PBEsol": [45.0, 45.4], "LDA": [47.5, 46.3]}, "reversed_state's_energy_meV_per_formula_unit": {"r²SCAN+rVV10": 4.4, "r²SCAN": 4.6, "PBEsol": 3.7, "LDA": 3.6}, "r²SCAN+rVV10": {"anions'_mean_travel_against_the_cations_A": 1.289, "effective_charge_of_an_anion_over_that_travel_e": -2.9, "images": {"charge_switched_uC_per_cm2": [0.0, 0.6, 2.0, 8.8, 35.2, 66.8, 99.5, 127.3, 161.5, 202.5, 234.8, 243.8, 245.9, 246.3, 246.5], "energy_meV_per_formula_unit": [0.0, 2.8, 13.9, 58.2, 240.3, 405.6, 469.1, 476.0, 450.1, 303.3, 93.6, 32.2, 14.2, 6.7, 4.4], "largest_force_left_eV_per_A": 0.06}}, "top": {"r²SCAN+rVV10": {"a_A": 3.245, "c_A": 5.637, "c_over_a": 1.737, "mean_u": 0.5044, "least_and_most_buckling_of_a_column_A": [-0.06, 0.02], "volume_per_cation_site_A3": 25.71, "by_element": {"Al": {"coordination": 3.3, "bond_A": 1.83, "bader_charge_e": 2.47}, "Y": {"coordination": 3.9, "bond_A": 2.207, "bader_charge_e": 1.97}, "N": {"coordination": 2.7, "bond_A": 1.868, "bader_charge_e": -2.3}}, "mean_stress_in_the_plane_GPa": -13.0}, "gap_eV": {"r²SCAN+rVV10": 1.95, "HSE06": 2.61}}}}, "lowest_free_path_found": {"search": "PET-MAD relaxed 10 paths, towards 1 reversed state. The one that was kept, by its r²SCAN+rVV10 top, began as the route by the layered hexagonal structure, taken by single columns. It has 12 high summits in PET-MAD, of which r²SCAN+rVV10 refined 1.", "barrier_meV_per_formula_unit": {"r²SCAN+rVV10": 19.9, "r²SCAN": 14.1, "PBEsol": 23.4, "LDA": 26.3, "HSE06": 11.1}, "PET-MAD": {"deepest_well_on_the_way_under_both_polar_states_meV_per_formula_unit": 25}, "r²SCAN+rVV10": {"barrier_eV_per_cell": 0.96, "barrier_over_the_lowest_uniform_one": 0.04, "columns_at_the_top": {"under a fifth of the way": 14, "on their way": 1, "over four fifths of the way": 9}}, "top": {"r²SCAN+rVV10": {"a_A": 3.245, "c_A": 5.477, "c_over_a": 1.688, "mean_u": 0.4741, "least_and_most_buckling_of_a_column_A": [-0.84, 0.93], "volume_per_cation_site_A3": 24.98, "by_element": {"Al": {"coordination": 3.9, "bond_A": 1.893, "bader_charge_e": 2.49}, "Y": {"coordination": 3.9, "bond_A": 2.22, "bader_charge_e": 1.97}, "N": {"coordination": 3.3, "bond_A": 1.935, "bader_charge_e": -2.31}}, "mean_stress_in_the_plane_GPa": -6.8}, "gap_eV": {"r²SCAN+rVV10": 3.11, "HSE06": 3.79}}}, "changes": {"from": "AlN with Y on 33.3% of the cation sites, as a (0001) film at 0% biaxial strain", "the barrier to uniform reversal by the layered hexagonal structure, in meV per formula unit": {"r²SCAN+rVV10": 142.7, "r²SCAN": 129.7, "PBEsol": 161.9, "LDA": 170.9, "HSE06": 139.4, "methods_agree_on_the_sign": "yes"}, "the barrier on the lowest free path found, in meV per formula unit": {"r²SCAN+rVV10": -7.8, "r²SCAN": -9.7, "PBEsol": -6.0, "LDA": -5.4, "HSE06": -11.7, "methods_agree_on_the_sign": "yes"}, "the polarisation that reverses by the layered hexagonal structure, in μC/cm²": {"r²SCAN+rVV10": 17.5, "r²SCAN": 17.1, "PBEsol": 18.1, "LDA": 18.7, "methods_agree_on_the_sign": "yes"}}, "r²SCAN+rVV10_structure_at_the_top_by_the_layered_hexagonal_structure": {"cell_A": [[9.736, 0.0, 0.0], [0.0, 11.242, 0.0], [0.0, 0.0, 11.275]], "fractional_positions": {"Al": "0.9981 0.0445 0.9717; 0.1819 0.2544 0.9864; 0.9924 0.1551 0.2997; 0.9898 0.9926 0.4732; 0.1578 0.2561 0.4758; 0.9929 0.1681 0.6577; 0.1458 0.4213 0.7055; 0.9965 0.6907 0.1521; 0.1486 0.9136 0.2738; 0.9686 0.4947 0.4496; 0.9899 0.6720 0.7598; 0.1641 0.9170 0.6858; 0.3293 0.1598 0.2440; 0.4922 0.3986 0.2451; 0.5032 0.2503 0.4740; 0.3479 0.5045 0.9748; 0.5166 0.7339 0.9912; 0.5210 0.9186 0.2676; 0.5154 0.7414 0.4292; 0.5101 0.9027 0.6603; 0.8385 0.2365 0.9340; 0.6725 0.1553 0.2937; 0.6810 0.9882 0.5018; 0.8272 0.2555 0.4923; 0.6753 0.1604 0.6701; 0.8410 0.4135 0.7400; 0.6694 0.5065 0.9105; 0.8312 0.9356 0.2163; 0.6755 0.4994 0.4885; 0.8225 0.7431 0.4534; 0.6920 0.6753 0.7128; 0.8470 0.9159 0.6831", "Y": "0.1395 0.4093 0.2369; 0.0084 0.4946 0.9600; 0.1771 0.7840 0.9365; 0.1488 0.7332 0.4959; 0.3467 0.9898 0.0262; 0.5071 0.2833 0.0359; 0.3399 0.0131 0.4549; 0.3186 0.1548 0.7359; 0.5063 0.3993 0.7142; 0.3337 0.6655 0.2188; 0.3339 0.4849 0.4757; 0.3533 0.6730 0.7286; 0.6305 0.0438 0.8943; 0.8167 0.3653 0.1413; 0.8118 0.8038 0.9564; 0.6988 0.6379 0.2053", "N": "0.9855 0.9955 0.2832; 0.1650 0.2175 0.2780; 0.9923 0.1641 0.4780; 0.1244 0.4132 0.4394; 0.0099 0.0057 0.6676; 0.1332 0.2646 0.6909; 0.0085 0.2059 0.9852; 0.2064 0.4102 0.0095; 0.9568 0.5277 0.1708; 0.1455 0.7627 0.2180; 0.9617 0.6479 0.4688; 0.1538 0.9190 0.4558; 0.9991 0.5079 0.7480; 0.1434 0.7585 0.7151; 0.9988 0.6859 0.9532; 0.1344 0.9510 0.0100; 0.3401 0.9949 0.2569; 0.4957 0.2353 0.2660; 0.3321 0.2010 0.5158; 0.5351 0.4008 0.5241; 0.3421 0.9559 0.7253; 0.5277 0.2074 0.7428; 0.3354 0.1688 0.9685; 0.5019 0.4402 0.9312; 0.3407 0.4766 0.2697; 0.5218 0.7604 0.2512; 0.3516 0.6737 0.4569; 0.5262 0.9047 0.4663; 0.3075 0.4916 0.6847; 0.5403 0.7477 0.6740; 0.3477 0.6634 0.9933; 0.5299 0.8882 0.9674; 0.6668 0.0067 0.2304; 0.8350 0.2273 0.2649; 0.6641 0.1550 0.4669; 0.8215 0.4115 0.4733; 0.6738 0.9962 0.6699; 0.8285 0.2539 0.6658; 0.6852 0.1938 0.0009; 0.8169 0.3971 0.9137; 0.6293 0.4525 0.1671; 0.8444 0.7853 0.1682; 0.6713 0.6512 0.4357; 0.8377 0.8975 0.5035; 0.6921 0.5173 0.7350; 0.8381 0.7649 0.7474; 0.6712 0.6495 0.9854; 0.8444 0.9958 0.9024"}}, "notes_on_the_results": {"doubts": ["In PET-MAD the free path passes through a structure 25 meV per formula unit below both polar states. The barrier that is given counts from the start, and the climb out of that structure is larger.", "On the free path HSE06 has only a point at the r²SCAN+rVV10 top, and is much lower there. Its own top may lie elsewhere on that path and be higher."]}, "run_times": ["one route's r²SCAN+rVV10 relaxations and elastic bands in our DFT code, with starts and steps from PET-MAD (96 atoms): 1,870 s on 8 vCPUs (AMD EPYC 9755).", "a search for paths with PET-MAD, and its r²SCAN+rVV10 saddles in our DFT code, 2 runs (96 atoms): 2,527 to 4,685 s each on 16 vCPUs (AMD EPYC 9755, Intel Xeon 6975P-C).", "r²SCAN+rVV10 single points in our DFT code, with a search for lower electronic states and Bader charges (96 atoms): 513 s on 8 vCPUs (AMD EPYC 9755).", "the phases, bands and saddle relaxed again in r²SCAN, in our DFT code, with steps from PET-MAD (96 atoms): 566 s on 8 vCPUs (AMD EPYC 9755).", "r²SCAN single points in our DFT code, with a search for lower electronic states (96 atoms): 278 s on 8 vCPUs (AMD EPYC 9755).", "the phases, bands and saddle relaxed again in PBEsol, in our DFT code, with steps from PET-MAD (96 atoms): 518 s on 8 vCPUs (AMD EPYC 9755).", "PBEsol single points in our DFT code, with a search for lower electronic states (96 atoms): 61 s on 8 vCPUs (AMD EPYC 9755).", "the phases, bands and saddle relaxed again in LDA, in our DFT code, with steps from PET-MAD (96 atoms): 651 s on 8 vCPUs (AMD EPYC 9755).", "LDA single points in our DFT code, with a search for lower electronic states (96 atoms): 53 s on 8 vCPUs (AMD EPYC 9755).", "HSE06 single points in our DFT code, with a search for lower electronic states (96 atoms): 26 s on one H100.", "r²SCAN+rVV10 single points in our DFT code, with a search for lower electronic states and Berry phases (96 atoms): 563 s on 8 vCPUs (AMD EPYC 9755).", "r²SCAN single points in our DFT code, with a search for lower electronic states and Berry phases (96 atoms): 456 s on 8 vCPUs (AMD EPYC 9755).", "PBEsol single points in our DFT code, with a search for lower electronic states and Berry phases (96 atoms): 121 s on 8 vCPUs (AMD EPYC 9755).", "LDA single points in our DFT code, with a search for lower electronic states and Berry phases (96 atoms): 143 s on 8 vCPUs (AMD EPYC 9755)."]}